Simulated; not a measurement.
{"formula": "Sr4Ti4O11", "space_group": "Amm2", "property": "magnetic moments under pressure", "method": {"name": "r²SCAN+U (U = 1.4 eV on Ti), from cells of slightly less and more volume with the shape and atoms relaxed, at 0 K", "program": "dft", "known_error": "In our tests of r²SCAN on three strongly magnetic metals, the net moment's fall with pressure was within 12% of the measured one in two of them, but three times too small in YFe₂, and in 29 crystals whose d ln m/d ln V was 1 or more, another meta-GGA found no magnetic order in half, and typically differed by a factor of two in the rest."}, "notes": ["The remaining notes are on the crystal's structure and ground state.", "r²SCAN+U can choose the wrong magnetic order, or give one to a crystal that really has none."], "caution": "Some of these results are doubtful; see the notes after them.", "values": {"log_moment_slope_with_log_volume": 0.47, "hydrostatic_bulk_modulus_GPa": 147}, "structure": {"cell": {"a": 7.867, "b": 7.846, "c": 7.842}, "sites": [["Sr", "4c", 0.2363, 0, 0], ["Sr", "4c", 0.2406, 0, 0.4989], ["Ti", "4d", 0, 0.2475, 0.7485], ["Ti", "4e", 0.5, 0.2365, 0.2488], ["O", "2a", 0, 0, 0.2543], ["O", "2a", 0, 0, 0.7388], ["O", "2b", 0.5, 0, 0.2048], ["O", "4d", 0, 0.2417, 0.9973], ["O", "4e", 0.5, 0.2209, 0.4926], ["O", "8f", 0.2543, 0.2398, 0.7468]], "relaxed_in": "r²SCAN+U (U = 1.4 eV on Ti)", "starting_structure": "a calculated one from the Open Quantum Materials Database"}, "ground_state": {"method": "r²SCAN+U", "program": "dft", "energy_above_hull_meV_per_atom": 44, "magnetic_order": "ferromagnetic", "kind_of_order_is_decided_in_this_method": false}, "notes_on_the_results": {"notes": ["With 2% less and more volume (steps of 0.02 in ln V), and the shape and atoms relaxed, in the same magnetic order, the pressure changes by +3.13 and −2.76 GPa, which is a bulk modulus of 147 GPa. Each 1% of volume changes a by 0.28%, b by 0.43% and c by 0.29%.", "The integral of the spin density's size, which is 0.12 μB per atom, changes by −1.10% when squeezed and by +0.77% when stretched, so d ln m/d ln V is 0.47. The net moment changes by −0.002 and 0.000 μB per formula unit.", "Its elastic constants give a hydrostatic bulk modulus of 140 GPa instead, so the modulus and any slopes are rough.", "The remaining notes are on the crystal's structure and ground state.", "The crystal's relaxation began in space group P1 with 19 atoms in the primitive cell, and ended within 0.03 Å of the higher symmetry of space group Amm2.", "The lowest calculated mixture of competing phases rests on the fitted energy of Ti, with which that metal's compounds are usually off by 0.1 eV for each of its atoms, and seldom by over 0.3. Alloys and other metal-rich compounds of Ti are left out in r²SCAN+U, and one of them might lower the mixture.", "The magnetic order is undecided, since the lowest states are too close to rank with confidence.", "The crystal comes out as a metal with its U, which suits insulators: a U favours moments, and an order of charges or orbitals that would open a gap can be missed."]}, "run_times": {"this_property": ["r²SCAN+U relaxation in a fixed cell, 7 runs (19 atoms, 405 k-points, spin-polarised): from 2.3 min (4 steps) to 3.7 min (6 steps) on 16 vCPUs (AMD EPYC), summing to 22 min."]}}